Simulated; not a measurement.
{"formula": "Ag8GeS6", "space_group": "Pna2_1", "property": "relaxed structure and ground state", "method": {"name": "OFR2", "program": "VASP 6.6.1", "in_general": "The crystal is relaxed with density functional theory in VASP, a plane-wave PAW code, using OFR2, a meta-GGA functional that takes the density's Laplacian in place of the orbitals' kinetic energy, with spin. DFT starts from a learned potential's guess (PET-MAD or PET-OMat) where that lies near the starting structure, and from the starting structure too where the guess goes far. A few collinear magnetic orders are tried wherever a moment survives, and the relaxation keeps the starting symmetry unless such an order lowers it. All this is at 0 K, for perfectly ordered crystals, without zero-point energy, spin–orbit coupling, a Hubbard U or long-range dispersion forces. VASP gives the energies, forces and stresses, and our own optimiser moves the atoms and the cell, with the stress corrected for the finite cutoff. In our tests 14 of 17 magnets with up to four atoms gave a result, for 4 to 38 core-hours each, and most larger ones hadn't after three hours on 16 CPUs. Its stress missed its energy's slope by enough to move the volumes of elemental H, Mn and Fe by 4 to 5%, and its forces on Zr were noisy by up to 0.08 eV/Å. Two elements that it doesn't take here converged in it to energies that seem too low by over 0.1 eV per atom, and a compound could do the same.", "caveats": ["In our tests this functional took one or more elements, which it isn't run on, to energies that seem too low by over 0.1 eV per atom. A compound could do the same."]}, "structure": {"cell": {"a": 15.046, "b": 7.399, "c": 10.517}, "sites": [["Ag", "4a", 0.0136, 0.0208, 0], ["Ag", "4a", 0.0583, 0.2361, 0.2219], ["Ag", "4a", 0.0678, 0.583, 0.9001], ["Ag", "4a", 0.0934, 0.6127, 0.5825], ["Ag", "4a", 0.1337, 0.2842, 0.7552], ["Ag", "4a", 0.2219, 0.0127, 0.9686], ["Ag", "4a", 0.2318, 0.8813, 0.5711], ["Ag", "4a", 0.241, 0.6422, 0.7899], ["Ge", "4a", 0.1232, 0.7337, 0.2352], ["S", "4a", 0.003, 0.7269, 0.1128], ["S", "4a", 0.1146, 0.839, 0.753], ["S", "4a", 0.1182, 0.2784, -0.0084], ["S", "4a", 0.1219, 0.4944, 0.3635], ["S", "4a", 0.1279, 0.9775, 0.3605], ["S", "4a", 0.2408, 0.7318, 0.1083]], "relaxed_in": "OFR2", "starting_structure": "a measured one from the Crystallography Open Database", "before_relaxation": {"space_group": "Pna2_1", "cell": {"a": 15.149, "b": 7.476, "c": 10.589}, "sites": [["Ag", "4a", 0.0169, 0.0104, 0], ["Ag", "4a", 0.0622, 0.2257, 0.2348], ["Ag", "4a", 0.0677, 0.5617, 0.9165], ["Ag", "4a", 0.0813, 0.5908, 0.5939], ["Ag", "4a", 0.127, 0.2231, 0.7741], ["Ag", "4a", 0.2237, 0, 0.9797], ["Ag", "4a", 0.2273, 0.8842, 0.5822], ["Ag", "4a", 0.2412, 0.6277, 0.8034], ["Ge", "4a", 0.1243, 0.7285, 0.2495], ["S", "4a", 0.0046, 0.73, 0.1295], ["S", "4a", 0.1136, 0.8131, 0.763], ["S", "4a", 0.1224, 0.2668, 0.009], ["S", "4a", 0.1225, 0.49, 0.3725], ["S", "4a", 0.1274, 0.9684, 0.3741], ["S", "4a", 0.2418, 0.7335, 0.1275]]}}, "values": {"volume_Å3_per_atom": 19.51, "density_g_per_cm3": 6.4, "formation_energy_eV_per_atom": -0.171, "band_gap_eV": 0.69, "least_direct_gap_eV": 0.69, "magnetic_order": "none"}, "measured": ["Measured at an unlisted temperature: a = 15.149 Å, b = 7.476 Å and c = 10.589 Å (Eulenberger, Monatshefte für Chemie - Chemical Monthly, 1977; COD 9009692). The relaxed volume is 2.4% smaller. In the measured cell, the relaxed fractional coordinates put the farthest atom 0.47 Å from its measured place. One Ag atom's 3 nearest Ag in the measured crystal lie at a mean of 3.10 Å, and in the relaxed one the same atoms lie at a mean of 2.93 Å. Either the calculation or the measurement may be at fault, since published coordinates are often much less sure than the cell."], "notes_on_the_results": {"notes": ["Relaxed Ag₈GeS₆: space group Pna2_1, 60 atoms in the primitive cell, 19.51 Å³ per atom, 6.40 g/cm³", "Neighbours: Ag1 and Ag6 have 4 S (3 at 2.47 to 2.60 and 1 at 3.07 to 3.30 Å) and 3 Ag at 2.90 to 3.27 Å [AgS₄, with angles of 86 to 137°; more S from 3.45 Å]. Ag2 has 4 S at 2.60 to 2.68 Å and 4 Ag at 2.90 to 3.18 Å. Ag3 has 4 S at 2.55 to 2.94 Å and 3 Ag (1 at 2.86, 1 at 2.89 and 1 at 2.98 Å) [AgS₄, with angles of 80 to 143°]. Ag4 has 3 S (1 at 2.47, 1 at 2.50 and 1 at 2.92 Å, the nearest two 152° apart) and 5 Ag at 2.88 to 3.12 Å [1 more S at 3.42 Å]. Ag5 has 4 S (3 at 2.47 to 2.55 and 1 at 3.31 Å) and 4 Ag at 2.86 to 3.29 Å. Ag7 has 4 S at 2.52 to 2.80 Å and 3 Ag (1 at 2.88, 1 at 2.91 and 1 at 3.01 Å) [AgS₄, with angles of 87 to 144°]. Ag8 has 2 S at 2.43 Å (170° apart) and 5 Ag at 2.89 to 3.18 Å. Ge has 4 S (2 at 2.22, 1 at 2.23 and 1 at 2.24 Å) [GeS₄ tetrahedron, angles 107 to 113°]. S1 and S5 have 1 Ge at 2.22 to 2.24 Å and 4 Ag at 2.43 to 2.92 Å. S2 has 8 Ag (5 at 2.43 to 2.68 and 3 at 3.07 to 3.31 Å). S3 has 6 Ag at 2.47 to 2.60 Å. S4 has 1 Ge at 2.23 Å and 4 Ag (3 at 2.50 to 2.61 and 1 at 2.94 Å). S6 has 1 Ge at 2.22 Å and 3 Ag (1 at 2.47, 1 at 2.56 and 1 at 2.65 Å). The shortest Ag–Ge distance is 3.65 Å.", "DFT ends in this structure both from the starting structure and from a learned potential's guess.", "Formation energy: −0.171 eV per atom, from fcc Ag (space group Fm-3m), Ge (space group Fd-3m) and orthorhombic S₈ (space group Fddd).", "Magnetism: no moments survive from a start with parallel spins.", "Band gap (OFR2): 0.69 eV, direct, at Γ."]}, "run_times": {"this_calculation": ["The learned potential PET-MAD, first guess at the structure, which DFT may not use (60 atoms): 21 s on 4 vCPUs (AMD EPYC).", "VASP, OFR2 single point, 3 runs (60 atoms): from 37 min (4 k-points, spin-polarised, light settings) to 80 min (16 k-points) on 16 vCPUs (AMD EPYC), summing to 2.7 h.", "VASP, OFR2 single point, 2 runs (60 atoms, 32 k-points): 41 to 49 min each on 32 vCPUs (AMD EPYC).", "The learned potential PET-OMat, finite-difference Hessian to precondition DFT's relaxation, 2 runs (60 atoms): 24 s each on 4 vCPUs (AMD EPYC).", "VASP, OFR2 relaxation, 2 runs (60 atoms): 64 min (4 k-points, 9 steps) and 95 min (12 k-points, 6 steps) on 32 vCPUs (AMD EPYC).", "VASP, OFR2 single point with band energies (60 atoms, 16 k-points, bands at 62 k-points): 2.3 h on 32 vCPUs (AMD EPYC).", "Together these used 251 vCPU-hours."]}}